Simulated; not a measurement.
{"material": "amorphous Y₂Zr₂O₇ on GaN", "family": "amorphous insulators on GaN and silicon carbide", "design": {"channel": "GaN", "host": "Y", "guest": "Zr", "share": 0.5, "nitrogen": 0}, "what": "one periodic stack of partly crystallised Y₂Zr₂O₇ and GaN(0001), with two interfaces", "formula": "Ga120Y18Zr18H18N120O72", "method": "Quenched from the melt with the learned potential PET-MAD, and partly relaxed in r²SCAN with the channel's inner planes held. The barriers use this stack's line-up, HSE06 edges for the channel, and dielectric-dependent PBE0 edges for the vibrating glass. The channel is two mirrored halves, whose backs are capped with hydrogen and face each other across a gap.", "check_against_measurements": {"summary": "Barriers for holes were compared with 18 photoemission values from three groups, mostly of simple oxides on GaN. A change of insulator within one group's values was 0.63 eV off, against 1.03 eV for predicting no change, but among the metal oxides alone it was hardly better than predicting no change. Barriers for electrons failed the same check (1.6 eV off, no better than no change), and oxynitrides, the interface's own dipole and the other properties are unchecked.", "properties": {"barrier for holes": {"bar": "missed, with an error in a change of 0.63 eV, where 0.5 was allowed and predicting no change gives 1.03", "least_change_taken_as_resolved": "0.65 eV"}}, "failed": {"barrier for electrons": "an error in a change of 1.63 eV, against a bar of 0.50 and 1.60 for predicting no change"}}, "known_limit": "Against 12 measured cases on GaN and SiC, ten of this method's conduction edges were within about 0.8 eV, as often high as low. MgO's was about 3 eV too low, and that of an oxide of Al and Ti 1.5 eV too high. So a change in the barrier for electrons between insulators was no better than predicting none.", "caveats": ["By our own rule, a cell is partly crystallised if its cations' strongest Bragg peak is over half a perfect crystal's. Glassy ones have 0.15 to 0.4 of it, and some lie between.", "The hybrid's gaps of these glasses can miss those of real films by about 2 eV either way. Silica's is 9.9 eV against a measured 8.9 (Afanas'ev and Stesmans, 2000), and MgO's barriers on GaN are 2.3 eV for holes and 0.1 for electrons, against a measured 1.2 and 2.8 (Supardan and colleagues, 2019)."], "against_photoemission": "This very pair wasn't compared. In the check's ZrO₂ on GaN, the insulator's conduction edge over the channel's valence edge is 0.32 eV below one group's measured value, and the barrier for holes is 0.75 eV above one group's measured value. This design may miss by another amount.", "quench_ps": 13.8, "partly_crystallised": true, "strongest_bragg_peak_of_the_cations": 0.531, "barriers_ev": {"electrons": 1.355, "holes": 1.217}, "r2scan_gap_at_one_k_point_ev": 2.428, "largest_force_left_ev_angstrom": 0.045, "structure_from_learned_potential": {"lattice_angstrom": [[9.567, 5.524, 0.0], [-9.567, 5.524, 0.0], [0.0, 0.0, 44.847]], "sites_fractional": [["Ga", 0.0004, 0.4987, 0.618], ["Ga", 0.1695, 0.834, 0.6235], ["Ga", 0.9989, 0.0059, 0.6241], ["Ga", 0.1739, 0.3379, 0.6269], ["Ga", 0.3365, 0.6657, 0.6264], ["Ga", 0.3305, 0.1655, 0.6255], ["Ga", 0.5071, 0.5022, 0.6275], ["Ga", 0.6663, 0.8332, 0.6269], ["Ga", 0.4987, 0.0001, 0.6266], ["Ga", 0.6674, 0.3345, 0.6267], ["Ga", 0.8405, 0.6737, 0.6265], ["Ga", 0.8319, 0.1657, 0.6267], ["N", 0.1691, 0.665, 0.6109], ["N", 0.3355, 0.0007, 0.6106], ["N", 0.1683, 0.1709, 0.6105], ["N", 0.3413, 0.5033, 0.6118], ["N", 0.4997, 0.8343, 0.6118], ["N", 0.5009, 0.3338, 0.6121], ["N", 0.6718, 0.6697, 0.6121], ["N", 0.8292, 0.0, 0.611], ["N", 0.6665, 0.1681, 0.6123], ["N", 0.8339, 0.5014, 0.6114], ["N", 0.0037, 0.8379, 0.6111], ["N", 0.9999, 0.3312, 0.6115], ["Ga", 0.1691, 0.6679, 0.5667], ["Ga", 0.3345, 0.0009, 0.5675], ["Ga", 0.1673, 0.1673, 0.5676], ["Ga", 0.3348, 0.5003, 0.5683], ["Ga", 0.5005, 0.834, 0.5683], ["Ga", 0.4998, 0.3336, 0.5684], ["Ga", 0.6667, 0.6672, 0.5684], ["Ga", 0.832, 0.9994, 0.5678], ["Ga", 0.6664, 0.1667, 0.5684], ["Ga", 0.8316, 0.5002, 0.5672], ["Ga", 0.9999, 0.8339, 0.5676], ["Ga", 0.0, 0.3306, 0.5673], ["N", 0.0, 0.5, 0.5534], ["N", 0.1667, 0.8333, 0.5534], ["N", 0.0, 0.0, 0.5534], ["N", 0.1667, 0.3333, 0.5534], ["N", 0.3333, 0.6667, 0.5534], ["N", 0.3333, 0.1667, 0.5534], ["N", 0.5, 0.5, 0.5534], ["N", 0.6667, 0.8333, 0.5534], ["N", 0.5, 0.0, 0.5534], ["N", 0.6667, 0.3333, 0.5534], ["N", 0.8333, 0.6667, 0.5534], ["N", 0.8333, 0.1667, 0.5534], ["Ga", 0.0, 0.5, 0.5098], ["Ga", 0.1667, 0.8333, 0.5098], ["Ga", 0.0, 0.0, 0.5098], ["Ga", 0.1667, 0.3333, 0.5098], ["Ga", 0.3333, 0.6667, 0.5098], ["Ga", 0.3333, 0.1667, 0.5098], ["Ga", 0.5, 0.5, 0.5098], ["Ga", 0.6667, 0.8333, 0.5098], ["Ga", 0.5, 0.0, 0.5098], ["Ga", 0.6667, 0.3333, 0.5098], ["Ga", 0.8333, 0.6667, 0.5098], ["Ga", 0.8333, 0.1667, 0.5098], ["N", 0.1667, 0.6667, 0.4955], ["N", 0.3333, 1.0, 0.4955], ["N", 0.1667, 0.1667, 0.4955], ["N", 0.3333, 0.5, 0.4955], ["N", 0.5, 0.8333, 0.4955], ["N", 0.5, 0.3333, 0.4955], ["N", 0.6667, 0.6667, 0.4955], ["N", 0.8333, 1.0, 0.4955], ["N", 0.6667, 0.1667, 0.4955], ["N", 0.8333, 0.5, 0.4955], ["N", 0.0, 0.8333, 0.4955], ["N", 1.0, 0.3333, 0.4955], ["Ga", 0.1667, 0.6667, 0.4519], ["Ga", 0.3333, 1.0, 0.4519], ["Ga", 0.1667, 0.1667, 0.4519], ["Ga", 0.3333, 0.5, 0.4519], ["Ga", 0.5, 0.8333, 0.4519], ["Ga", 0.5, 0.3333, 0.4519], ["Ga", 0.6667, 0.6667, 0.4519], ["Ga", 0.8333, 1.0, 0.4519], ["Ga", 0.6667, 0.1667, 0.4519], ["Ga", 0.8333, 0.5, 0.4519], ["Ga", 0.0, 0.8333, 0.4519], ["Ga", 1.0, 0.3333, 0.4519], ["N", 0.0, 0.5, 0.4376], ["N", 0.1667, 0.8333, 0.4376], ["N", 0.0, 0.0, 0.4376], ["N", 0.1667, 0.3333, 0.4376], ["N", 0.3333, 0.6667, 0.4376], ["N", 0.3333, 0.1667, 0.4376], ["N", 0.5, 0.5, 0.4376], ["N", 0.6667, 0.8333, 0.4376], ["N", 0.5, 0.0, 0.4376], ["N", 0.6667, 0.3333, 0.4376], ["N", 0.8333, 0.6667, 0.4376], ["N", 0.8333, 0.1667, 0.4376], ["Ga", 0.0, 0.5, 0.394], ["Ga", 0.1667, 0.8333, 0.394], ["Ga", 0.0, 0.0, 0.394], ["Ga", 0.1667, 0.3333, 0.394], ["Ga", 0.3333, 0.6667, 0.394], ["Ga", 0.3333, 0.1667, 0.394], ["Ga", 0.5, 0.5, 0.394], ["Ga", 0.6667, 0.8333, 0.394], ["Ga", 0.5, 0.0, 0.394], ["Ga", 0.6667, 0.3333, 0.394], ["Ga", 0.8333, 0.6667, 0.394], ["Ga", 0.8333, 0.1667, 0.394], ["N", 0.1667, 0.6667, 0.3797], ["N", 0.3333, 1.0, 0.3797], ["N", 0.1667, 0.1667, 0.3797], ["N", 0.3333, 0.5, 0.3797], ["N", 0.5, 0.8333, 0.3797], ["N", 0.5, 0.3333, 0.3797], ["N", 0.6667, 0.6667, 0.3797], ["N", 0.8333, 1.0, 0.3797], ["N", 0.6667, 0.1667, 0.3797], ["N", 0.8333, 0.5, 0.3797], ["N", 0.0, 0.8333, 0.3797], ["N", 1.0, 0.3333, 0.3797], ["H", 0.3333, 1.0, 0.357], ["H", 0.1667, 0.1667, 0.357], ["H", 0.3333, 0.5, 0.357], ["H", 0.5, 0.8333, 0.357], ["H", 0.6667, 0.6667, 0.357], ["H", 0.6667, 0.1667, 0.357], ["H", 0.8333, 0.5, 0.357], ["H", 0.0, 0.8333, 0.357], ["H", 1.0, 0.3333, 0.357], ["Ga", 0.0028, 0.4992, 0.0003], ["Ga", 0.1658, 0.8269, 0.0012], ["Ga", 0.9996, 0.994, 0.0005], ["Ga", 0.1619, 0.3253, 0.0013], ["Ga", 0.3319, 0.6622, 0.9991], ["Ga", 0.3284, 0.159, 0.0006], ["Ga", 0.4995, 0.4933, 0.9986], ["Ga", 0.665, 0.8312, 0.9978], ["Ga", 0.4986, 0.0003, 0.0003], ["Ga", 0.6691, 0.3303, 0.0038], ["Ga", 0.8362, 0.6576, 0.9991], ["Ga", 0.8329, 0.1627, 0.0003], ["N", 0.1689, 0.6631, 0.015], ["N", 0.3314, 0.9951, 0.0148], ["N", 0.1644, 0.161, 0.0151], ["N", 0.3324, 0.4951, 0.0132], ["N", 0.4982, 0.8301, 0.0129], ["N", 0.4962, 0.3275, 0.0143], ["N", 0.667, 0.6635, 0.0121], ["N", 0.8324, 0.9945, 0.0137], ["N", 0.6675, 0.1607, 0.0156], ["N", 0.8373, 0.497, 0.016], ["N", 0.9987, 0.8279, 0.0141], ["N", 0.9978, 0.3301, 0.0143], ["Ga", 0.1672, 0.6662, 0.0581], ["Ga", 0.3334, 0.9995, 0.0581], ["Ga", 0.1666, 0.1659, 0.0583], ["Ga", 0.3337, 0.4999, 0.0573], ["Ga", 0.4999, 0.8328, 0.0571], ["Ga", 0.499, 0.3329, 0.0579], ["Ga", 0.6671, 0.6666, 0.0567], ["Ga", 0.8328, 0.999, 0.0575], ["Ga", 0.6669, 0.1655, 0.0585], ["Ga", 0.8348, 0.5007, 0.0586], ["Ga", 0.9996, 0.8327, 0.0577], ["Ga", 0.9993, 0.333, 0.0579], ["N", 0.0, 0.5, 0.0722], ["N", 0.1667, 0.8333, 0.0722], ["N", 0.0, 0.0, 0.0722], ["N", 0.1667, 0.3333, 0.0722], ["N", 0.3333, 0.6667, 0.0722], ["N", 0.3333, 0.1667, 0.0722], ["N", 0.5, 0.5, 0.0722], ["N", 0.6667, 0.8333, 0.0722], ["N", 0.5, 0.0, 0.0722], ["N", 0.6667, 0.3333, 0.0722], ["N", 0.8333, 0.6667, 0.0722], ["N", 0.8333, 0.1667, 0.0722], ["Ga", 0.0, 0.5, 0.1158], ["Ga", 0.1667, 0.8333, 0.1158], ["Ga", 0.0, 0.0, 0.1158], ["Ga", 0.1667, 0.3333, 0.1158], ["Ga", 0.3333, 0.6667, 0.1158], ["Ga", 0.3333, 0.1667, 0.1158], ["Ga", 0.5, 0.5, 0.1158], ["Ga", 0.6667, 0.8333, 0.1158], ["Ga", 0.5, 0.0, 0.1158], ["Ga", 0.6667, 0.3333, 0.1158], ["Ga", 0.8333, 0.6667, 0.1158], ["Ga", 0.8333, 0.1667, 0.1158], ["N", 0.1667, 0.6667, 0.1301], ["N", 0.3333, 1.0, 0.1301], ["N", 0.1667, 0.1667, 0.1301], ["N", 0.3333, 0.5, 0.1301], ["N", 0.5, 0.8333, 0.1301], ["N", 0.5, 0.3333, 0.1301], ["N", 0.6667, 0.6667, 0.1301], ["N", 0.8333, 1.0, 0.1301], ["N", 0.6667, 0.1667, 0.1301], ["N", 0.8333, 0.5, 0.1301], ["N", 0.0, 0.8333, 0.1301], ["N", 1.0, 0.3333, 0.1301], ["Ga", 0.1667, 0.6667, 0.1737], ["Ga", 0.3333, 1.0, 0.1737], ["Ga", 0.1667, 0.1667, 0.1737], ["Ga", 0.3333, 0.5, 0.1737], ["Ga", 0.5, 0.8333, 0.1737], ["Ga", 0.5, 0.3333, 0.1737], ["Ga", 0.6667, 0.6667, 0.1737], ["Ga", 0.8333, 1.0, 0.1737], ["Ga", 0.6667, 0.1667, 0.1737], ["Ga", 0.8333, 0.5, 0.1737], ["Ga", 0.0, 0.8333, 0.1737], ["Ga", 1.0, 0.3333, 0.1737], ["N", 0.0, 0.5, 0.188], ["N", 0.1667, 0.8333, 0.188], ["N", 0.0, 0.0, 0.188], ["N", 0.1667, 0.3333, 0.188], ["N", 0.3333, 0.6667, 0.188], ["N", 0.3333, 0.1667, 0.188], ["N", 0.5, 0.5, 0.188], ["N", 0.6667, 0.8333, 0.188], ["N", 0.5, 0.0, 0.188], ["N", 0.6667, 0.3333, 0.188], ["N", 0.8333, 0.6667, 0.188], ["N", 0.8333, 0.1667, 0.188], ["Ga", 0.0, 0.5, 0.2316], ["Ga", 0.1667, 0.8333, 0.2316], ["Ga", 0.0, 0.0, 0.2316], ["Ga", 0.1667, 0.3333, 0.2316], ["Ga", 0.3333, 0.6667, 0.2316], ["Ga", 0.3333, 0.1667, 0.2316], ["Ga", 0.5, 0.5, 0.2316], ["Ga", 0.6667, 0.8333, 0.2316], ["Ga", 0.5, 0.0, 0.2316], ["Ga", 0.6667, 0.3333, 0.2316], ["Ga", 0.8333, 0.6667, 0.2316], ["Ga", 0.8333, 0.1667, 0.2316], ["N", 0.1667, 0.6667, 0.2459], ["N", 0.3333, 1.0, 0.2459], ["N", 0.1667, 0.1667, 0.2459], ["N", 0.3333, 0.5, 0.2459], ["N", 0.5, 0.8333, 0.2459], ["N", 0.5, 0.3333, 0.2459], ["N", 0.6667, 0.6667, 0.2459], ["N", 0.8333, 1.0, 0.2459], ["N", 0.6667, 0.1667, 0.2459], ["N", 0.8333, 0.5, 0.2459], ["N", 0.0, 0.8333, 0.2459], ["N", 1.0, 0.3333, 0.2459], ["H", 0.3333, 1.0, 0.2687], ["H", 0.1667, 0.1667, 0.2687], ["H", 0.3333, 0.5, 0.2687], ["H", 0.5, 0.8333, 0.2687], ["H", 0.6667, 0.6667, 0.2687], ["H", 0.6667, 0.1667, 0.2687], ["H", 0.8333, 0.5, 0.2687], ["H", 0.0, 0.8333, 0.2687], ["H", 1.0, 0.3333, 0.2687], ["O", 0.3171, 0.1396, 0.6658], ["Y", 0.3091, 0.4605, 0.9339], ["Y", 0.6365, 0.4961, 0.7634], ["O", 0.1335, 0.302, 0.9025], ["O", 0.3571, 0.8281, 0.8449], ["O", 0.6445, 0.8321, 0.6681], ["O", 0.0024, 0.844, 0.7293], ["O", 0.5098, 0.3942, 0.806], ["Zr", 0.1692, 0.4621, 0.7541], ["Zr", 0.6494, 0.0082, 0.9342], ["O", 0.5128, 0.939, 0.8974], ["O", 0.0235, 0.5185, 0.959], ["O", 0.4023, 0.1217, 0.7782], ["O", 0.837, 0.6908, 0.7761], ["Zr", 0.5508, 0.2206, 0.8096], ["Zr", 0.9941, 0.1408, 0.9322], ["O", 0.6121, 0.6848, 0.8892], ["Y", 0.0309, 0.2014, 0.6938], ["O", 0.514, 0.1285, 0.8513], ["O", 0.3502, 0.5319, 0.7368], ["O", 0.4896, 0.842, 0.717], ["Y", 0.2034, 0.7165, 0.8107], ["O", 0.9845, 0.9832, 0.7803], ["O", 0.8411, 0.5172, 0.7295], ["Y", 0.4665, 0.9766, 0.7553], ["O", 0.8778, 0.7875, 0.9046], ["O", 0.6572, 0.8399, 0.9556], ["O", 0.0769, 0.0497, 0.9033], ["O", 0.1705, 0.6782, 0.7246], ["O", 0.3127, 0.1317, 0.9591], ["Y", 0.3383, 0.4308, 0.8201], ["O", 0.0155, 0.5148, 0.9002], ["Zr", 0.6713, 0.9968, 0.6926], ["O", 0.2769, 0.5894, 0.8991], ["O", 0.6367, 0.1305, 0.7243], ["O", 0.5124, 0.028, 0.9592], ["O", 0.2029, 0.8334, 0.9042], ["Y", 0.6952, 0.6661, 0.9336], ["O", 0.6691, 0.3486, 0.6682], ["O", 0.6925, 0.845, 0.7789], ["O", 0.1646, 0.8165, 0.9597], ["O", 0.6539, 0.4525, 0.9084], ["Y", 0.9897, 0.1569, 0.808], ["Y", 0.5155, 0.2338, 0.9326], ["O", 0.3123, 0.6422, 0.9571], ["Y", 0.487, 0.1852, 0.6953], ["O", 0.3886, 0.7863, 0.7823], ["Y", 0.4632, 0.7399, 0.8732], ["Zr", 0.8988, 0.4269, 0.8167], ["O", 0.8208, 0.0032, 0.7215], ["O", 0.723, 0.3723, 0.8409], ["O", 0.0175, 1.0, 0.9585], ["Zr", 0.0929, 0.4221, 0.873], ["Zr", 0.2135, 0.1699, 0.8704], ["O", 0.1535, 0.131, 0.72], ["Y", 0.4796, 0.6362, 0.6986], ["Y", 0.7029, 0.1325, 0.868], ["O", 0.5981, 0.0581, 0.7978], ["Zr", 0.8247, 0.8548, 0.7464], ["O", 0.316, 0.9804, 0.7205], ["Y", 0.8148, 0.306, 0.7462], ["Y", 0.1224, 0.9652, 0.6879], ["O", 0.142, 0.3017, 0.9602], ["Zr", 0.1708, 0.6636, 0.9306], ["Zr", 0.3448, 0.9669, 0.8714], ["O", 0.1841, 0.3277, 0.7832], ["O", 0.9618, 0.9742, 0.8404], ["O", 0.1445, 0.268, 0.843], ["O", 0.0514, 0.5455, 0.7765], ["O", 0.5443, 0.5202, 0.6686], ["O", 0.6946, 0.208, 0.9128], ["O", 0.1814, 0.8251, 0.6644], ["O", 0.1529, 0.5169, 0.8337], ["O", 0.0147, 0.342, 0.7279], ["Zr", 0.8189, 0.8658, 0.8733], ["O", 0.9946, 0.0215, 0.6643], ["O", 0.8229, 0.1553, 0.6681], ["Zr", 0.9431, 0.8021, 0.8128], ["O", 0.5623, 0.3704, 0.7237], ["O", 0.4673, 0.6539, 0.8281], ["O", 0.4972, 0.9997, 0.6689], ["O", 0.9815, 0.6435, 0.8261], ["Zr", 0.5641, 0.8503, 0.8078], ["Zr", 0.1687, 0.9716, 0.9325], ["O", 0.8368, 0.6288, 0.959], ["O", 0.4927, 0.4871, 0.9568], ["O", 0.8173, 0.0368, 0.9025], ["O", 0.1752, 0.3583, 0.6662], ["O", 0.334, 0.1111, 0.9021], ["O", 0.9105, 0.2927, 0.851], ["O", 0.6787, 0.3288, 0.9641], ["O", 0.7245, 0.367, 0.7837], ["O", 0.8592, 0.6674, 0.667], ["O", 0.8996, 0.2744, 0.7896], ["Y", 0.6309, 0.4979, 0.8619], ["O", 0.6686, 0.924, 0.8488], ["Zr", 0.0168, 0.6816, 0.7475], ["Zr", 0.7111, 0.5254, 0.6925], ["Zr", 0.3099, 0.8074, 0.6934], ["O", 0.2292, 0.024, 0.8468], ["O", 0.6814, 0.6663, 0.7246], ["O", 0.7774, 0.7075, 0.8412], ["O", 0.3953, 0.3619, 0.8652], ["Y", 0.1907, 0.0442, 0.7583], ["Y", 0.8324, 0.4487, 0.9311], ["O", 0.3384, 0.6741, 0.6677], ["O", 0.8371, 0.1421, 0.9585], ["O", 0.1243, 0.8325, 0.7826]]}, "structure_after_r2scan": {"lattice_angstrom": [[9.567, 5.524, 0.0], [-9.567, 5.524, 0.0], [0.0, 0.0, 44.847]], "sites_fractional": [["Ga", 0.0001, 0.499, 0.6186], ["Ga", 0.169, 0.8342, 0.6237], ["Ga", 0.9986, 0.0075, 0.6242], ["Ga", 0.1724, 0.3381, 0.627], ["Ga", 0.3359, 0.6663, 0.6263], ["Ga", 0.3301, 0.1658, 0.6254], ["Ga", 0.5071, 0.503, 0.6273], ["Ga", 0.6659, 0.8345, 0.6269], ["Ga", 0.4978, 0.0005, 0.6267], ["Ga", 0.6668, 0.3348, 0.6269], ["Ga", 0.8397, 0.6741, 0.6265], ["Ga", 0.8313, 0.1663, 0.6267], ["N", 0.1685, 0.6655, 0.6109], ["N", 0.3348, 0.0006, 0.6105], ["N", 0.1681, 0.1717, 0.6105], ["N", 0.3408, 0.5039, 0.612], ["N", 0.4992, 0.835, 0.6117], ["N", 0.5007, 0.3343, 0.6121], ["N", 0.6716, 0.671, 0.612], ["N", 0.8288, 0.0008, 0.6109], ["N", 0.6658, 0.1685, 0.6124], ["N", 0.8336, 0.502, 0.6115], ["N", 0.0037, 0.8391, 0.6112], ["N", 0.9989, 0.3315, 0.6113], ["Ga", 0.1688, 0.6679, 0.5669], ["Ga", 0.3346, 0.0009, 0.5676], ["Ga", 0.1673, 0.1676, 0.5677], ["Ga", 0.3349, 0.5004, 0.5685], ["Ga", 0.5004, 0.8341, 0.5683], ["Ga", 0.4997, 0.3337, 0.5685], ["Ga", 0.6669, 0.6675, 0.5685], ["Ga", 0.832, 0.9996, 0.5679], ["Ga", 0.6663, 0.1666, 0.5685], ["Ga", 0.8313, 0.5001, 0.5674], ["Ga", 0.0001, 0.8343, 0.5678], ["Ga", 0.9998, 0.3308, 0.5674], ["N", 0.0, 0.5, 0.5534], ["N", 0.1667, 0.8333, 0.5534], ["N", 0.0, 0.0, 0.5534], ["N", 0.1667, 0.3333, 0.5534], ["N", 0.3333, 0.6667, 0.5534], ["N", 0.3333, 0.1667, 0.5534], ["N", 0.5, 0.5, 0.5534], ["N", 0.6667, 0.8333, 0.5534], ["N", 0.5, 0.0, 0.5534], ["N", 0.6667, 0.3333, 0.5534], ["N", 0.8333, 0.6667, 0.5534], ["N", 0.8333, 0.1667, 0.5534], ["Ga", 0.0, 0.5, 0.5098], ["Ga", 0.1667, 0.8333, 0.5098], ["Ga", 0.0, 0.0, 0.5098], ["Ga", 0.1667, 0.3333, 0.5098], ["Ga", 0.3333, 0.6667, 0.5098], ["Ga", 0.3333, 0.1667, 0.5098], ["Ga", 0.5, 0.5, 0.5098], ["Ga", 0.6667, 0.8333, 0.5098], ["Ga", 0.5, 0.0, 0.5098], ["Ga", 0.6667, 0.3333, 0.5098], ["Ga", 0.8333, 0.6667, 0.5098], ["Ga", 0.8333, 0.1667, 0.5098], ["N", 0.1667, 0.6667, 0.4955], ["N", 0.3333, 1.0, 0.4955], ["N", 0.1667, 0.1667, 0.4955], ["N", 0.3333, 0.5, 0.4955], ["N", 0.5, 0.8333, 0.4955], ["N", 0.5, 0.3333, 0.4955], ["N", 0.6667, 0.6667, 0.4955], ["N", 0.8333, 1.0, 0.4955], ["N", 0.6667, 0.1667, 0.4955], ["N", 0.8333, 0.5, 0.4955], ["N", 0.0, 0.8333, 0.4955], ["N", 1.0, 0.3333, 0.4955], ["Ga", 0.1667, 0.6667, 0.4519], ["Ga", 0.3333, 1.0, 0.4519], ["Ga", 0.1667, 0.1667, 0.4519], ["Ga", 0.3333, 0.5, 0.4519], ["Ga", 0.5, 0.8333, 0.4519], ["Ga", 0.5, 0.3333, 0.4519], ["Ga", 0.6667, 0.6667, 0.4519], ["Ga", 0.8333, 1.0, 0.4519], ["Ga", 0.6667, 0.1667, 0.4519], ["Ga", 0.8333, 0.5, 0.4519], ["Ga", 0.0, 0.8333, 0.4519], ["Ga", 1.0, 0.3333, 0.4519], ["N", 0.0, 0.5, 0.4376], ["N", 0.1667, 0.8333, 0.4376], ["N", 0.0, 0.0, 0.4376], ["N", 0.1667, 0.3333, 0.4376], ["N", 0.3333, 0.6667, 0.4376], ["N", 0.3333, 0.1667, 0.4376], ["N", 0.5, 0.5, 0.4376], ["N", 0.6667, 0.8333, 0.4376], ["N", 0.5, 0.0, 0.4376], ["N", 0.6667, 0.3333, 0.4376], ["N", 0.8333, 0.6667, 0.4376], ["N", 0.8333, 0.1667, 0.4376], ["Ga", 0.0, 0.5, 0.394], ["Ga", 0.1667, 0.8333, 0.394], ["Ga", 0.0, 0.0, 0.394], ["Ga", 0.1667, 0.3333, 0.394], ["Ga", 0.3333, 0.6667, 0.394], ["Ga", 0.3333, 0.1667, 0.394], ["Ga", 0.5, 0.5, 0.394], ["Ga", 0.6667, 0.8333, 0.394], ["Ga", 0.5, 0.0, 0.394], ["Ga", 0.6667, 0.3333, 0.394], ["Ga", 0.8333, 0.6667, 0.394], ["Ga", 0.8333, 0.1667, 0.394], ["N", 0.1667, 0.6667, 0.3797], ["N", 0.3333, 1.0, 0.3797], ["N", 0.1667, 0.1667, 0.3797], ["N", 0.3333, 0.5, 0.3797], ["N", 0.5, 0.8333, 0.3797], ["N", 0.5, 0.3333, 0.3797], ["N", 0.6667, 0.6667, 0.3797], ["N", 0.8333, 1.0, 0.3797], ["N", 0.6667, 0.1667, 0.3797], ["N", 0.8333, 0.5, 0.3797], ["N", 0.0, 0.8333, 0.3797], ["N", 1.0, 0.3333, 0.3797], ["H", 0.3333, 1.0, 0.357], ["H", 0.1667, 0.1667, 0.357], ["H", 0.3333, 0.5, 0.357], ["H", 0.5, 0.8333, 0.357], ["H", 0.6667, 0.6667, 0.357], ["H", 0.6667, 0.1667, 0.357], ["H", 0.8333, 0.5, 0.357], ["H", 0.0, 0.8333, 0.357], ["H", 1.0, 0.3333, 0.357], ["Ga", 0.0025, 0.5023, 0.0001], ["Ga", 0.1651, 0.8307, 0.0012], ["Ga", 0.9998, 0.9972, 1.0], ["Ga", 0.1615, 0.3273, 0.0017], ["Ga", 0.3312, 0.6655, 0.9998], ["Ga", 0.3294, 0.1624, 0.0003], ["Ga", 0.4993, 0.4956, 0.9981], ["Ga", 0.6645, 0.8353, 0.9976], ["Ga", 0.4979, 0.0019, 0.0003], ["Ga", 0.6685, 0.3326, 0.0032], ["Ga", 0.8351, 0.6607, 0.9988], ["Ga", 0.8328, 0.1659, 0.0], ["N", 0.1679, 0.6667, 0.0151], ["N", 0.3312, 0.9981, 0.0148], ["N", 0.1647, 0.163, 0.0151], ["N", 0.3324, 0.4974, 0.0132], ["N", 0.4984, 0.8328, 0.0133], ["N", 0.4966, 0.3305, 0.0143], ["N", 0.666, 0.6665, 0.0119], ["N", 0.8328, 0.9978, 0.0135], ["N", 0.6673, 0.1635, 0.0153], ["N", 0.8367, 0.4997, 0.0157], ["N", 0.9978, 0.8306, 0.014], ["N", 0.9976, 0.333, 0.0143], ["Ga", 0.1669, 0.6666, 0.0581], ["Ga", 0.3333, 0.9999, 0.0581], ["Ga", 0.1664, 0.1659, 0.0582], ["Ga", 0.3338, 0.5, 0.0573], ["Ga", 0.5001, 0.8333, 0.0573], ["Ga", 0.4989, 0.3332, 0.0578], ["Ga", 0.6668, 0.667, 0.0565], ["Ga", 0.8331, 0.9994, 0.0573], ["Ga", 0.667, 0.1659, 0.0583], ["Ga", 0.8346, 0.5008, 0.0583], ["Ga", 0.9993, 0.8328, 0.0576], ["Ga", 0.9991, 0.3335, 0.0579], ["N", 0.0, 0.5, 0.0722], ["N", 0.1667, 0.8333, 0.0722], ["N", 0.0, 0.0, 0.0722], ["N", 0.1667, 0.3333, 0.0722], ["N", 0.3333, 0.6667, 0.0722], ["N", 0.3333, 0.1667, 0.0722], ["N", 0.5, 0.5, 0.0722], ["N", 0.6667, 0.8333, 0.0722], ["N", 0.5, 0.0, 0.0722], ["N", 0.6667, 0.3333, 0.0722], ["N", 0.8333, 0.6667, 0.0722], ["N", 0.8333, 0.1667, 0.0722], ["Ga", 0.0, 0.5, 0.1158], ["Ga", 0.1667, 0.8333, 0.1158], ["Ga", 0.0, 0.0, 0.1158], ["Ga", 0.1667, 0.3333, 0.1158], ["Ga", 0.3333, 0.6667, 0.1158], ["Ga", 0.3333, 0.1667, 0.1158], ["Ga", 0.5, 0.5, 0.1158], ["Ga", 0.6667, 0.8333, 0.1158], ["Ga", 0.5, 0.0, 0.1158], ["Ga", 0.6667, 0.3333, 0.1158], ["Ga", 0.8333, 0.6667, 0.1158], ["Ga", 0.8333, 0.1667, 0.1158], ["N", 0.1667, 0.6667, 0.1301], ["N", 0.3333, 1.0, 0.1301], ["N", 0.1667, 0.1667, 0.1301], ["N", 0.3333, 0.5, 0.1301], ["N", 0.5, 0.8333, 0.1301], ["N", 0.5, 0.3333, 0.1301], ["N", 0.6667, 0.6667, 0.1301], ["N", 0.8333, 1.0, 0.1301], ["N", 0.6667, 0.1667, 0.1301], ["N", 0.8333, 0.5, 0.1301], ["N", 0.0, 0.8333, 0.1301], ["N", 1.0, 0.3333, 0.1301], ["Ga", 0.1667, 0.6667, 0.1737], ["Ga", 0.3333, 1.0, 0.1737], ["Ga", 0.1667, 0.1667, 0.1737], ["Ga", 0.3333, 0.5, 0.1737], ["Ga", 0.5, 0.8333, 0.1737], ["Ga", 0.5, 0.3333, 0.1737], ["Ga", 0.6667, 0.6667, 0.1737], ["Ga", 0.8333, 1.0, 0.1737], ["Ga", 0.6667, 0.1667, 0.1737], ["Ga", 0.8333, 0.5, 0.1737], ["Ga", 0.0, 0.8333, 0.1737], ["Ga", 1.0, 0.3333, 0.1737], ["N", 0.0, 0.5, 0.188], ["N", 0.1667, 0.8333, 0.188], ["N", 0.0, 0.0, 0.188], ["N", 0.1667, 0.3333, 0.188], ["N", 0.3333, 0.6667, 0.188], ["N", 0.3333, 0.1667, 0.188], ["N", 0.5, 0.5, 0.188], ["N", 0.6667, 0.8333, 0.188], ["N", 0.5, 0.0, 0.188], ["N", 0.6667, 0.3333, 0.188], ["N", 0.8333, 0.6667, 0.188], ["N", 0.8333, 0.1667, 0.188], ["Ga", 0.0, 0.5, 0.2316], ["Ga", 0.1667, 0.8333, 0.2316], ["Ga", 0.0, 0.0, 0.2316], ["Ga", 0.1667, 0.3333, 0.2316], ["Ga", 0.3333, 0.6667, 0.2316], ["Ga", 0.3333, 0.1667, 0.2316], ["Ga", 0.5, 0.5, 0.2316], ["Ga", 0.6667, 0.8333, 0.2316], ["Ga", 0.5, 0.0, 0.2316], ["Ga", 0.6667, 0.3333, 0.2316], ["Ga", 0.8333, 0.6667, 0.2316], ["Ga", 0.8333, 0.1667, 0.2316], ["N", 0.1667, 0.6667, 0.2459], ["N", 0.3333, 1.0, 0.2459], ["N", 0.1667, 0.1667, 0.2459], ["N", 0.3333, 0.5, 0.2459], ["N", 0.5, 0.8333, 0.2459], ["N", 0.5, 0.3333, 0.2459], ["N", 0.6667, 0.6667, 0.2459], ["N", 0.8333, 1.0, 0.2459], ["N", 0.6667, 0.1667, 0.2459], ["N", 0.8333, 0.5, 0.2459], ["N", 0.0, 0.8333, 0.2459], ["N", 1.0, 0.3333, 0.2459], ["H", 0.3333, 1.0, 0.2687], ["H", 0.1667, 0.1667, 0.2687], ["H", 0.3333, 0.5, 0.2687], ["H", 0.5, 0.8333, 0.2687], ["H", 0.6667, 0.6667, 0.2687], ["H", 0.6667, 0.1667, 0.2687], ["H", 0.8333, 0.5, 0.2687], ["H", 0.0, 0.8333, 0.2687], ["H", 1.0, 0.3333, 0.2687], ["O", 0.3149, 0.1384, 0.6655], ["Y", 0.3051, 0.4688, 0.935], ["Y", 0.6246, 0.4999, 0.7631], ["O", 0.1245, 0.3167, 0.9034], ["O", 0.3703, 0.8492, 0.8431], ["O", 0.6445, 0.837, 0.6678], ["O", 0.002, 0.8472, 0.7295], ["O", 0.49, 0.3919, 0.8032], ["Zr", 0.1719, 0.4858, 0.7514], ["Zr", 0.6463, 0.0177, 0.9339], ["O", 0.5176, 0.9483, 0.8961], ["O", 0.0218, 0.5252, 0.9591], ["O", 0.3966, 0.1231, 0.7764], ["O", 0.836, 0.6941, 0.7763], ["Zr", 0.5378, 0.2246, 0.8089], ["Zr", 0.9939, 0.1496, 0.9323], ["O", 0.6131, 0.7027, 0.8887], ["Y", 0.0281, 0.2047, 0.6947], ["O", 0.527, 0.1427, 0.8511], ["O", 0.3498, 0.5316, 0.7349], ["O", 0.4865, 0.8432, 0.7166], ["Y", 0.2039, 0.7228, 0.8119], ["O", 0.9829, 0.9897, 0.7803], ["O", 0.8414, 0.5199, 0.7289], ["Y", 0.46, 0.9742, 0.7554], ["O", 0.8785, 0.8055, 0.9047], ["O", 0.6583, 0.8492, 0.9556], ["O", 0.0841, 0.0668, 0.9033], ["O", 0.1684, 0.6749, 0.7263], ["O", 0.3169, 0.1431, 0.9588], ["Y", 0.3312, 0.4457, 0.8201], ["O", 0.0204, 0.5385, 0.9007], ["Zr", 0.6685, 0.0005, 0.6927], ["O", 0.2791, 0.6029, 0.9013], ["O", 0.6316, 0.1313, 0.7241], ["O", 0.508, 0.0244, 0.9596], ["O", 0.2117, 0.8492, 0.9041], ["Y", 0.6968, 0.6799, 0.9329], ["O", 0.6666, 0.3493, 0.6682], ["O", 0.6908, 0.8556, 0.7778], ["O", 0.1638, 0.8275, 0.9598], ["O", 0.6563, 0.4711, 0.9074], ["Y", 0.9889, 0.1707, 0.8062], ["Y", 0.5149, 0.2623, 0.9312], ["O", 0.3106, 0.6488, 0.9584], ["Y", 0.4828, 0.1868, 0.6959], ["O", 0.3825, 0.7797, 0.7823], ["Y", 0.4529, 0.7414, 0.8719], ["Zr", 0.8778, 0.4379, 0.816], ["O", 0.8199, 0.0067, 0.7212], ["O", 0.7067, 0.3955, 0.8385], ["O", 0.0186, 0.007, 0.9582], ["Zr", 0.0973, 0.4427, 0.8741], ["Zr", 0.2096, 0.1758, 0.8683], ["O", 0.1526, 0.1331, 0.7194], ["Y", 0.4833, 0.641, 0.698], ["Y", 0.7131, 0.1453, 0.8686], ["O", 0.5862, 0.0598, 0.7965], ["Zr", 0.8226, 0.8591, 0.7466], ["O", 0.3109, 0.9779, 0.7198], ["Y", 0.8085, 0.3058, 0.747], ["Y", 0.1189, 0.9656, 0.6877], ["O", 0.1418, 0.3056, 0.9607], ["Zr", 0.1726, 0.6771, 0.9313], ["Zr", 0.358, 0.9849, 0.8715], ["O", 0.174, 0.3555, 0.7837], ["O", 0.9748, 0.987, 0.8411], ["O", 0.1353, 0.2756, 0.8426], ["O", 0.0419, 0.549, 0.7781], ["O", 0.545, 0.5231, 0.6682], ["O", 0.6908, 0.2189, 0.9127], ["O", 0.1781, 0.8234, 0.6646], ["O", 0.2084, 0.5541, 0.8396], ["O", 0.0106, 0.3459, 0.7287], ["Zr", 0.8199, 0.881, 0.8727], ["O", 0.994, 0.0256, 0.6642], ["O", 0.8201, 0.1572, 0.668], ["Zr", 0.9462, 0.8132, 0.8133], ["O", 0.5603, 0.3753, 0.7231], ["O", 0.4906, 0.6661, 0.8283], ["O", 0.4946, 0.0013, 0.6687], ["O", 0.9844, 0.6515, 0.8276], ["Zr", 0.5652, 0.8596, 0.808], ["Zr", 0.1741, 0.9848, 0.9321], ["O", 0.834, 0.6362, 0.9586], ["O", 0.4909, 0.4876, 0.9561], ["O", 0.8201, 0.0515, 0.9017], ["O", 0.1676, 0.3594, 0.666], ["O", 0.3378, 0.1247, 0.9011], ["O", 0.9127, 0.3314, 0.8515], ["O", 0.6751, 0.3361, 0.9634], ["O", 0.7102, 0.3696, 0.7823], ["O", 0.8588, 0.6702, 0.6669], ["O", 0.879, 0.2739, 0.7919], ["Y", 0.6219, 0.5179, 0.8615], ["O", 0.6801, 0.9432, 0.8472], ["Zr", 0.0097, 0.683, 0.7488], ["Zr", 0.712, 0.527, 0.6926], ["Zr", 0.3055, 0.8055, 0.6938], ["O", 0.2468, 0.0441, 0.8448], ["O", 0.6815, 0.671, 0.7243], ["O", 0.7823, 0.7232, 0.841], ["O", 0.388, 0.3733, 0.8648], ["Y", 0.1873, 0.0441, 0.7577], ["Y", 0.8327, 0.4591, 0.9307], ["O", 0.3375, 0.6764, 0.6675], ["O", 0.8361, 0.1503, 0.9583], ["O", 0.1232, 0.8368, 0.7831]]}, "definitions": "The barrier for holes is the channel's valence edge less the insulator's, and that for electrons is the insulator's conduction edge less the channel's. By our own rule, the glass's valence edge passes over one filled level for every 20 anions, which in oxides usually puts it 0.2 to 0.7 eV under the highest, and with nitrogen can put it further. Its conduction edge passes over up to as many empty levels that are spread over fewer than ten atoms.", "run_times": ["r²SCAN and HSE06 on the channel's crystal (4 atoms): 11 s on 16 vCPUs (Intel Xeon).", "melt, quench and vibrations of the glass with PET-MAD, 6 runs (99 atoms): 1,968 to 2,516 s each on 4 vCPUs (AMD EPYC).", "r²SCAN relaxation of the glass in the DFT code, 6 runs (99 atoms): 97 to 996 s each on 16 vCPUs (AMD EPYC, Intel Xeon).", "levels of the glass in the DFT code, once with HSE06 and twice with dielectric-dependent PBE0, 6 runs (99 atoms): 216 to 471 s each on 16 vCPUs (AMD EPYC, Intel Xeon).", "melt and quench of the insulator on the channel with PET-MAD, 10 runs (276 atoms): 703 to 1,451 s each on 16 vCPUs (AMD EPYC, Intel Xeon).", "r²SCAN relaxation of the stack in the DFT code, 10 runs (366 atoms): 342 to 934 s each on 16 vCPUs (AMD EPYC, Intel Xeon)."]}